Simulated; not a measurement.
{"formula": "Na4Sc3SbSe8", "space_group": "R-3m", "property": "orbital make-up of the electronic states", "method": {"name": "r²SCAN, with Löwdin's projections of the states", "program": "our DFT code", "known_error": "In our tests on 61 crystals, our DFT code and VASP agreed within 0.05 eV on a centre and 1 point on a share nine times in ten, but another choice of orbitals often changes a share by 10 to 60% of itself, and typically moves a centre by 0.1 eV, or by 0.3 for an early metal's d and 0.7 for a metal's p."}, "notes": ["Our DFT code projects the states on free atoms' orbitals, made orthogonal by Löwdin's method, and our own script averages over energy, so counts and shares are approximate.", "A shell's centre is the mean energy of the middle 80% of its filled states, over all its element's atoms, and its marks are the means around their 10% and 90% points. Its count includes its share of the bonds, so a formally empty shell has one too.", "Energies are from the valence-band top, and states are counted down to −17 eV. A shell may have gaps between its marks, so its centre is a mean and needn't be a level. Weight in a distant band can pull a mark far out, and the centre too.", "The shares of the highest filled and the lowest empty state are means over any states that are degenerate with them. Those within 0.3 eV can differ, since a flatter band nearby can outweigh that state.", "The rest of the states lies in shells that aren't named, such as most elements' outer s, or in no orbital, as between the atoms. Most metals' empty p shells aren't projected on, so their neighbours' counts and shares take in part of that weight.", "The d shell of Sc is wide enough to take in part of the neighbours' states, so its weight in the filled states can be too high.", "These states are calculated without spin–orbit coupling, which would split Sb 5p and Se 4p.", "The remaining notes are on the crystal's structure and ground state.", "The gap in r²SCAN is typically 20 to 30% too narrow, by our tests."], "values": {"filled_shells": {"Sc 3d": {"electrons_per_atom": 1.6, "centre_eV": null, "lower_mark_eV": null, "upper_mark_eV": -1.3}, "Sb 5s": {"electrons_per_atom": 1.9, "centre_eV": -7.96, "lower_mark_eV": -13.0, "upper_mark_eV": -0.4}, "Sb 5p": {"electrons_per_atom": 2.3, "centre_eV": null, "lower_mark_eV": null, "upper_mark_eV": -2.4}, "Se 4p": {"electrons_per_atom": 4.9, "centre_eV": -2.38, "lower_mark_eV": -4.0, "upper_mark_eV": -1.1}}, "shares_within_0.3_eV_of_the_valence_band_top_percent": {"Se 4p": 66, "Sb 5s": 19, "Sc 3d": 13, "Sb 5p": 1, "the rest": 2}, "shares_within_0.3_eV_of_the_conduction_band_bottom_percent": {"Sc 3d": 86, "Se 4p": 5, "Sb 5p": 1, "the rest": 8}, "shares_of_the_highest_filled_state_percent": {"Se 4p": 65, "Sb 5s": 19, "Sc 3d": 14, "the rest": 2}, "shares_of_the_lowest_empty_state_percent": {"Sc 3d": 88, "Se 4p": 4, "the rest": 8}}, "structure": {"cell": {"a": 7.982, "c": 20.652}, "sites": [["Na", "3a", 0, 0, 0], ["Na", "9e", 0.5, 0, 0], ["Sc", "9d", 0.5, 0, 0.5], ["Sb", "3b", 0, 0, 0.5], ["Se", "6c", 0, 0, 0.2396], ["Se", "18h", 0.1613, 0.8387, 0.0927]], "relaxed_in": "r²SCAN", "starting_structure": "a calculated one from the Alexandria database"}, "ground_state": {"method": "r²SCAN", "program": "our DFT code", "energy_above_hull_meV_per_atom": 12, "magnetic_order": "none"}, "notes_on_the_results": {"notes": ["Part of Sc 3d lies far down, among the s bands, which pull its lower mark down to −8.4 eV, and can pull its centre too, which comes out at −2.56 eV, so neither is given as a value.", "Part of Sb 5p lies far down, among the s bands, which pull its lower mark down to −12.0 eV, and can pull its centre too, which comes out at −4.70 eV, so neither is given as a value."]}, "run_times": {"this_property": ["Our DFT code, r²SCAN single point with density of states (16 atoms, 4×4×4 k-mesh, 9×9×9 k-mesh for the density of states): 47 s on 16 vCPUs (Intel Xeon)."]}}